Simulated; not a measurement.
{"formula": "Cs2O2", "space_group": "Immm", "property": "point defect", "of": {"defect": "O vacancy"}, "method": {"name": "HSE06 supercell at one k-point, with the atoms held where r²SCAN+rVV10 left them after a search in PBEsol, and corrected for its size", "program": "VASP 6.6.1, with our DFT code for the band gap and the permittivities, and pydefect 0.10.1 for the correction", "known_error": "Seven anion vacancies' levels were 0.5 eV from measured ones on average."}, "notes": ["Charges from +2 to −2 were calculated, in a supercell of 48 atoms whose images lie 9.8 Å apart. There, at one mean-value k-point, away from Γ, VASP relaxed eight defect structures with PBEsol, and then, with r²SCAN+rVV10, the best at each charge that the defect held. A relaxation stops, often at its first step in the second functional, once it is predicted to gain under 4 meV more in the first or 8 meV in the second, and that gain is counted. One that runs out of steps may have up to 50 meV left. The size correction (after Kumagai and Oba) uses a static permittivity of 6.7 to 7.4 by axis.", "The remaining notes are on the crystal's structure and ground state.", "The gap in r²SCAN+rVV10 is typically 20 to 30% too narrow, by our tests."], "caution": "Some of these results are doubtful; see the notes after them.", "values": {"host_band_gap_eV": 3.22, "stable_charges": [0], "transition_levels": []}, "structure": {"cell": {"a": 4.258, "b": 6.384, "c": 7.483}, "sites": [["Cs", "4i", 0, 0, 0.2517], ["O", "4g", 0, 0.383, 0]], "relaxed_in": "r²SCAN+rVV10", "starting_structure": "a measured one from the Crystallography Open Database"}, "ground_state": {"method": "r²SCAN+rVV10", "program": "our DFT code", "energy_above_hull_meV_per_atom": 0, "magnetic_order": "none"}, "notes_on_the_results": {"notes": ["VASP then ran HSE06 on two of the defect's structures and on the perfect cell, with the atoms held. Those are the states that were stable in r²SCAN or might become so, and the hybrid hasn't tested any other charge. The valence-band top is the perfect cell's highest level, moved by r²SCAN's step from its k-point to the true top, and the gap of 3.2 eV is HSE06's by our DFT code.", "The defect is neutral at every Fermi level, with no level found in the gap. No positive state was found to be stable in the gap. No negative state was found to be stable in the gap (though the crossing (0/−1) lies only 0.05 eV inside the conduction band).", "Counting from the valence-band top, the study from r²SCAN+rVV10's energies, in the same gap, has (0/−1) at 3.19 eV.", "At a charge of 0, its nearest O (at first 1.49 Å away) moves about 0.2 Å inwards.", "HSE06 often makes so wide a gap too narrow, by a few tenths of an eV or, in the widest, by over 2 eV, so levels may lie further from one edge or both than is given, and one just inside the true gap may be missed."]}, "run_times": {"this_property": ["Our DFT code, r²SCAN single point, 2 runs (4 atoms): 4 s (96 k-points) and 6 s (360 k-points) on 4 vCPUs (AMD EPYC).", "Our DFT code, r²SCAN single point with band energies, 3 runs (4 atoms, 96 k-points): from 4 s (bands at 15 k-points) to 7 s (bands at 126 k-points) on 4 vCPUs (AMD EPYC), summing to 15 s.", "Our DFT code, HSE06 single point with band energies (4 atoms, 108 k-points, bands at 2 k-points): 27 s on 16 vCPUs (Intel Xeon).", "Our DFT code, r²SCAN single point with band energies (4 atoms, 192 k-points, bands at 4 k-points): 3 s on 4 vCPUs (AMD EPYC 9R45).", "Our DFT code, r²SCAN DFPT Γ-point phonons, permittivity and Born charges with their ground state (4 atoms, 160 k-points, further k-points of its own for the field's response): 28 s on 4 vCPUs (Intel Xeon 6975P-C).", "pydefect, finite-size charge corrections, 10 runs: 2 to 3 s each on 4 vCPUs (AMD EPYC), summing to 27 s.", "Its runs, timed or not, include those on the perfect crystal, and the semilocal search for the defect's structures."]}}